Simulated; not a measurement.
{"formula": "Nb2PdTe6", "space_group": "C2/m", "property": "one free layer's structure and bands, and the energy to peel it off the crystal", "method": {"name": "r²SCAN+rVV10", "program": "dft", "known_error": "In our tests its exfoliation energies lay within the wide scatter of measurements for three crystals and 35% under the one measurement for a fourth, and of gapless layers only graphene has been compared, whose work function it put 0.3 eV too low."}, "notes": ["The layer's values leave out spin–orbit coupling.", "The shortest contact between the crystal's layers is Te–Te.", "The layer was relaxed with about 14 Å of vacuum between its images, keeping its symmetry, and wasn't tested for distortions or unstable vibrations. Its cell is converged to about 0.3% by its stress, with any steps made between relaxations in fixed cells.", "The space group and the ground state are the bulk crystal's, as are the sizes of the errors in the later notes, though their warnings about the method hold for the layer too."], "caution": "Some of these results are doubtful; see the notes after them.", "structure": {"free_layer": {"layer_group_in_its_standard_setting": "p-1", "cell": {"a": 3.567, "b": 10.3, "gamma": 102.4}, "columns": ["element", "x", "y", "height_Å"], "atoms": [["Pd", 0.0, 0.0, 0.0], ["Nb", 0.3855, 0.7107, -0.438], ["Nb", 0.6146, 0.2893, 0.438], ["Te", 0.9674, 0.8477, -2.124], ["Te", 0.0703, 0.2072, -1.581], ["Te", 0.7602, 0.515, -1.456], ["Te", 0.2398, 0.485, 1.456], ["Te", 0.9297, 0.7928, 1.581], ["Te", 0.0326, 0.1523, 2.124]], "relaxed_in": "r²SCAN+rVV10"}, "bulk_crystal": {"cell": {"a": 13.754, "b": 3.573, "c": 11.262, "beta": 117.33}, "sites": [["Pd", "2a", 0, 0, 0], ["Nb", "4i", 0.3281, 0, 0.7161], ["Te", "4i", -0.0011, 0, 0.2337], ["Te", "4i", 0.2147, 0, 0.1217], ["Te", "4i", 0.3373, 0, 0.4595]], "relaxed_in": "r²SCAN+rVV10", "starting_structure": "a calculated one, made by putting other elements into a structure from the Materials Project or the Crystallography Open Database and relaxing it with the learned potential PET-OMat"}}, "values": {"exfoliation_energy_meV_per_Å2": 23.4, "exfoliation_energy_meV_per_atom": 94, "layer_band_gap_eV": 0.0, "layer_states_at_fermi_level_per_eV_per_atom": 0.23, "layer_band_overlap_eV": 0.6, "layer_work_function_eV": 4.82, "layer_magnetic_order": "none", "layer_thickness_between_outermost_nuclei_Å": 4.25, "layer_strain_when_freed_percent": {"least": -2.6, "greatest": 1.7}, "layer_spacing_in_the_crystal_Å": 6.78, "shortest_contact_between_layers_Å": 3.75}, "ground_state": {"method": "r²SCAN+rVV10", "program": "dft", "energy_above_hull_meV_per_atom": 9, "magnetic_order": "none"}, "notes_on_the_results": {"notes": ["The layer's bands overlap only slightly, and the method makes gaps too narrow, so the real layer may have one."]}, "run_times": {"this_property": ["r²SCAN+rVV10 single point, 15 runs (9 atoms): from 12 s (96 k-points, cell with vacuum) to 55 s (960 k-points) on 16 vCPUs (AMD EPYC), summing to 9.1 min.", "r²SCAN+rVV10 relaxation in a fixed cell, 8 runs (9 atoms, 96 k-points, cell with vacuum): from 18 s (4 steps) to 26 s (6 steps) on 16 vCPUs (AMD EPYC), summing to 3.0 min.", "r²SCAN+rVV10 single point with band energies, 3 runs (9 atoms, 96 k-points, cell with vacuum): from 22 s (bands at 67 k-points) to 40 s (bands at 51 k-points) on 16 vCPUs, summing to 92 s.", "Together these used 3.6 vCPU-hours."]}}